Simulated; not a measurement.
{"formula": "YTaCo2", "space_group": "P4/mmm", "property": "plasma frequency and Fermi velocity", "method": {"name": "r²SCAN", "program": "The DFT code and BoltzTraP2 26.3.1", "known_error": "In our tests on 28 metals, its plasma frequencies missed the measured ones by 13% in the median and were mostly too high, most of all in the magnets Fe and FeSn, at 1.7 and 2.6 times the measured."}, "notes": ["BoltzTraP2 interpolated the bands from 960 irreducible k-points. The sums over the Fermi surface are at 300 K, without spin–orbit coupling. The plasma frequency is Drude's, unscreened. All electrons are taken to have one mean free path λ, which isn't calculated. Correlations that make electrons heavier are left out.", "These are the figures of the magnetic order that is given, and can change much with that order.", "The remaining notes are on the crystal's structure and ground state.", "r²SCAN puts the magnetic metals Cr, Fe and Co too low in energy beside many of their compounds, so one that has been made can seem unstable, most of all where that element is among its competing phases.", "r²SCAN can give a metal moments that are too large, or that the real one lacks, and can choose the wrong order."], "values": {"plasma_frequency_eV": 3.31, "rms_fermi_velocity_1e5_m_per_s": 3.96, "resistivity_times_mean_free_path_1e-16_ohm_m2": 18.9, "lowest_plasma_frequency_eV": 1.83, "highest_plasma_frequency_eV": 3.83, "resistivity_times_mean_free_path_along_best_axis_1e-16_ohm_m2": 14.2, "resistivity_times_mean_free_path_along_worst_axis_1e-16_ohm_m2": 56.2}, "structure": {"cell": {"a": 3.162, "c": 6.684}, "sites": [["Y", "1a", 0, 0, 0], ["Ta", "1b", 0, 0, 0.5], ["Co", "2h", 0.5, 0.5, 0.2945]], "relaxed_in": "r²SCAN", "starting_structure": "a calculated one from the Alexandria database"}, "ground_state": {"method": "r²SCAN", "program": "dft", "energy_above_hull_meV_per_atom": 27, "magnetic_order": "antiferromagnetic"}, "notes_on_the_results": {"notes": ["The plasma frequency is 3.83 eV in the ab plane and 1.83 along c, with a root mean square of 3.31. On their own k-mesh, these sums have 0.45 states per eV and atom at the Fermi level.", "The resistivity times λ is 14.2 × 10⁻¹⁶ Ω m² in the ab plane and 56.2 along c, with a harmonic mean of 18.9."]}, "run_times": {"this_property": ["r²SCAN single point with band energies, 8 runs (8 atoms, 1,734 k-points, spin-polarised): from 19 s (bands at 77 k-points) to 36 s (bands at 320 k-points) on 16 vCPUs (AMD EPYC), summing to 3.5 min.", "BoltzTraP2, band interpolation and Boltzmann transport, 4 runs (8 atoms, 14 bands): from 6 s (77 irreducible k-points) to 11 s (960 irreducible k-points) on 4 vCPUs (AMD EPYC), summing to 29 s.", "Together these used 58 vCPU-minutes."]}}